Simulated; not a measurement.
{"material": "amorphous Ge₂₅Si₂₂Se₅₃", "family": "selector and phase-change alloys", "design": {"base": "Se", "second": "Ge", "second_percent": 25, "third": "Si", "third_percent": 22, "fourth": null, "fourth_percent": 0}, "nominal_atomic_percent": {"Ge": 25.0, "Se": 53.0, "Si": 22.0}, "method": "One cell of this glass, which learned potentials quenched from the melt and DFT then relaxed. One cell's values scatter about the glass's. The melts were cooled under a load, which was chosen to bring six trial glasses near their measured densities. So fast a quench leaves more disorder than a real glass has, and the composition may really crystallise or unmix. VASP then calculated the cells in r²SCAN+rVV10 at one k-point, without spin. A cell counts as relaxed if no force is over 0.15 eV/Å. A learned potential proposes how the ions follow a strain or a field, and directions in which it slides are pinned. That can leave one cell's modulus a fifth too high. The moduli are Voigt's averages, an upper bound. Neighbours are counted within 0.4 Å of the sum of their covalent radii but not across four-membered rings, and their means are over the atoms. The mean bond length averages each kind of bond's median. The formation energy is from the elements' crystals and molecules, whose runs had their own cutoff and k-meshes, with no correction. The electrons' responses are plain r²SCAN's. The spectrum is of independent electrons on a finer mesh, with the empty bands raised by HSE06's shift. Tauc's line is fitted where α is 100,000 to 400,000 per cm. The index is at 1550 nm, from that spectrum alone. The index leaves out the defects' absorption, below the Tauc gap or under 0.25 eV in r²SCAN. A nearly gapless cell's index can be a fifth from the others'.", "check_against_measurements": {"summary": "Against measurements on chalcogenide films and glasses, this method's mean error, and its root-mean-square error in a change, were: density 3% low and 4% (32 cases, and 1 with no value); Young's modulus 14% low and 20% (32 cases); index 7% high and 11% (18 cases); dielectric constant κ 4% high and 24% (8 cases, and 2 with no value); Tauc gap 22% low and 29% (27 cases). Over amorphous materials of all sorts, they were 1% high and 2% for 50 bond lengths, and 1% high and 13% for 53 coordination numbers. Between like materials the Tauc gap did no better than predicting no change. There were too few cases to judge dielectric constant κ. No formation energy or thermal conductivity was compared.", "properties": {"density": {"bar": "met", "least_change_taken_as_resolved": "10%"}, "Young's modulus": {"bar": "missed, with an error in a change of 20%, against a bar of 13% and 44% for predicting no change", "least_change_taken_as_resolved": "22%"}, "refractive index": {"bar": "missed, with an error in a change of 11%, against a bar of 3.5% and 22% for predicting no change", "least_change_taken_as_resolved": "13%"}, "mean bond length": {"bar": "missed, with an error in a change of 2.7% among films, against a bar of 2% and 22% for predicting no change", "least_change_taken_as_resolved": "4%"}, "mean coordination number": {"bar": "missed, with an error in a change of 13% (15% among films), against a bar of 10% and 69% for predicting no change", "least_change_taken_as_resolved": "17%"}}, "failed": {"Tauc gap, between like materials": "an error in a change of 29%, against a bar of 9% and 24% for predicting no change"}}, "atoms_in_the_cell": {"Ge": 25, "Se": 53, "Si": 22}, "density_g_per_cm3": 4.059, "youngs_modulus_gpa": 27.074, "mean_coordination": 2.9, "mean_bond_length_angstrom": 2.395, "formation_energy_ev_per_atom": -0.221, "static_dielectric_constant": 12.536, "refractive_index": 2.834, "tauc_gap_ev": 1.487, "bulk_modulus_gpa": 19.982, "shear_modulus_gpa": 10.624, "electronic_dielectric_constant": 7.635, "hse06_gap_between_levels_at_gamma_ev": 1.246, "failures": [], "structure_from_the_learned_potential": {"cubic_cell_side_angstrom": 13.953, "positions_angstrom": {"Ge": [[7.58, 12.544, 4.826], [7.122, 11.481, 7.103], [12.642, 0.976, 6.952], [9.722, 5.27, 11.586], [6.354, 5.569, 7.914], [10.001, 6.691, 7.796], [3.069, 11.389, 2.658], [13.041, 3.608, 11.071], [6.52, 10.756, 10.846], [7.933, 3.973, 5.012], [7.534, 9.513, 12.757], [3.943, 9.108, 7.58], [11.848, 6.816, 13.808], [5.09, 12.344, 12.024], [12.301, 6.84, 8.71], [6.783, 7.231, 9.657], [9.582, 13.795, 9.135], [8.748, 8.618, 8.91], [8.309, 4.13, 1.866], [5.118, 8.986, 9.861], [7.726, 11.037, 0.786], [8.382, 11.328, 9.277], [9.893, 12.228, 0.955], [4.685, 0.29, 7.551], [8.636, 4.682, 7.3]], "Se": [[13.357, 2.829, 4.712], [12.107, 3.072, 8.62], [8.371, 3.42, 9.343], [1.014, 8.086, 13.745], [13.77, 0.207, 11.57], [7.34, 8.897, 6.753], [9.726, 8.872, 11.865], [6.816, 5.85, 11.622], [11.317, 10.287, 0.884], [12.343, 13.093, 4.195], [10.737, 2.818, 11.928], [1.214, 11.686, 9.074], [0.835, 11.368, 1.425], [2.605, 8.737, 3.264], [9.536, 10.437, 4.096], [4.0, 8.287, 11.845], [4.538, 6.384, 6.491], [5.063, 13.799, 1.736], [7.576, 7.671, 3.274], [8.307, 1.697, 1.262], [9.637, 5.707, 0.064], [13.065, 8.406, 3.107], [3.101, 1.044, 10.174], [1.795, 0.669, 3.443], [13.141, 4.75, 0.24], [12.553, 6.174, 11.036], [11.884, 12.82, 8.599], [13.057, 10.453, 11.608], [10.572, 7.155, 5.505], [4.429, 10.194, 0.899], [5.878, 2.069, 12.486], [6.598, 0.412, 9.19], [5.02, 3.684, 8.681], [1.514, 4.517, 8.497], [2.142, 5.36, 2.288], [1.188, 0.75, 7.212], [9.57, 0.389, 6.675], [5.403, 6.754, 0.989], [5.963, 0.584, 5.286], [10.102, 3.619, 3.691], [2.224, 1.359, 13.811], [4.913, 3.223, 1.723], [12.439, 1.2, 1.372], [4.726, 11.701, 7.378], [12.154, 9.247, 8.325], [0.811, 6.438, 5.578], [3.241, 3.356, 5.249], [0.893, 10.427, 5.909], [2.751, 4.958, 12.798], [1.697, 8.197, 8.942], [5.859, 10.898, 4.083], [10.197, 12.774, 12.544], [2.754, 11.834, 12.196]], "Si": [[5.615, 12.048, 0.376], [4.481, 1.524, 0.27], [3.472, 4.471, 7.238], [5.929, 7.576, 12.856], [10.884, 13.904, 2.562], [0.597, 6.477, 7.839], [0.832, 9.189, 1.783], [1.456, 1.938, 5.347], [11.025, 10.651, 12.623], [13.497, 0.935, 3.357], [2.082, 0.02, 11.95], [9.228, 1.449, 3.322], [7.527, 9.958, 2.91], [8.033, 1.573, 5.396], [1.176, 5.827, 0.293], [13.335, 12.307, 10.299], [10.286, 2.224, 9.72], [5.189, 0.506, 10.958], [3.867, 5.052, 0.819], [0.764, 8.532, 4.66], [8.829, 8.475, 4.979], [0.346, 9.854, 8.048]]}}, "structure_relaxed_by_dft": {"cubic_cell_side_angstrom": 13.938, "positions_angstrom": {"Ge": [[7.641, 12.518, 4.981], [7.265, 11.433, 7.31], [12.658, 1.076, 6.975], [9.771, 5.374, 11.516], [6.302, 5.514, 7.858], [10.001, 6.64, 7.756], [3.093, 11.352, 2.757], [13.059, 3.652, 11.093], [6.605, 10.637, 10.809], [7.933, 4.085, 4.929], [7.497, 9.421, 12.799], [3.926, 9.074, 7.584], [11.796, 6.905, 13.844], [5.126, 12.264, 11.954], [12.278, 6.848, 8.727], [6.77, 7.141, 9.593], [9.537, 13.928, 9.148], [8.701, 8.519, 8.823], [8.37, 4.109, 1.784], [5.127, 8.909, 9.867], [7.705, 11.008, 0.802], [8.733, 11.102, 9.464], [9.814, 12.283, 0.935], [4.641, 0.25, 7.544], [8.593, 4.665, 7.243]], "Se": [[13.354, 2.811, 4.676], [12.185, 3.197, 8.622], [8.417, 3.522, 9.375], [1.005, 8.11, 13.708], [13.732, 0.167, 11.607], [7.354, 8.858, 6.68], [9.695, 8.804, 11.879], [6.836, 5.785, 11.576], [11.239, 10.317, 0.884], [12.313, 13.044, 4.173], [10.747, 2.902, 11.915], [1.172, 11.711, 9.054], [0.867, 11.422, 1.466], [2.582, 8.724, 3.256], [9.586, 10.46, 4.136], [4.014, 8.16, 11.853], [4.493, 6.396, 6.435], [5.125, 13.743, 1.741], [7.656, 7.699, 3.191], [8.318, 1.67, 1.222], [9.584, 5.782, 0.07], [13.031, 8.447, 3.072], [3.054, 0.992, 10.159], [1.803, 0.643, 3.411], [13.079, 4.822, 0.288], [12.589, 6.289, 11.072], [11.851, 12.899, 8.572], [12.971, 10.42, 11.547], [10.618, 7.121, 5.471], [4.384, 10.153, 0.944], [5.828, 2.017, 12.491], [6.549, 0.498, 9.169], [4.974, 3.642, 8.628], [1.513, 4.565, 8.504], [2.12, 5.407, 2.313], [1.205, 0.767, 7.178], [9.609, 0.642, 6.66], [5.485, 6.585, 0.984], [5.968, 0.542, 5.319], [10.113, 3.609, 3.661], [2.199, 1.23, 13.805], [4.794, 3.138, 1.768], [12.386, 1.185, 1.365], [4.791, 11.643, 7.468], [12.103, 9.241, 8.247], [0.736, 6.454, 5.562], [3.213, 3.404, 5.211], [0.885, 10.452, 5.891], [2.673, 4.899, 12.816], [1.657, 8.224, 8.925], [5.893, 10.922, 4.138], [10.04, 12.72, 12.452], [2.774, 11.726, 12.14]], "Si": [[5.583, 11.981, 0.358], [4.444, 1.45, 0.285], [3.436, 4.5, 7.214], [5.945, 7.477, 12.86], [10.846, 13.874, 2.572], [0.563, 6.497, 7.819], [0.829, 9.234, 1.758], [1.473, 1.935, 5.297], [10.95, 10.628, 12.596], [13.479, 0.898, 3.337], [2.065, 13.862, 11.926], [9.212, 1.438, 3.315], [7.565, 10.0, 2.949], [7.982, 1.659, 5.353], [1.142, 5.863, 0.318], [13.259, 12.302, 10.273], [10.34, 2.292, 9.678], [5.153, 0.476, 10.925], [3.823, 4.992, 0.831], [0.73, 8.552, 4.643], [8.896, 8.456, 4.937], [0.306, 9.884, 8.019]]}}, "run_times": ["melt and quench on a learned NEP in LAMMPS, and an anneal on PET-MAD-S 1.6, 6 runs (100 atoms): 1,293 to 1,314 s each on 4 vCPUs (AMD EPYC).", "r²SCAN+rVV10 relaxation in VASP, 6 runs (100 atoms): 373 to 1,032 s each on 16 vCPUs (AMD EPYC, Intel Xeon).", "r²SCAN response to a field in VASP, 4 runs (100 atoms): 1,431 to 2,689 s each on 16 vCPUs (AMD EPYC, Intel Xeon).", "r²SCAN+rVV10 force constants in VASP, 4 runs (100 atoms): 427 to 772 s each on 16 vCPUs (AMD EPYC, Intel Xeon).", "r²SCAN+rVV10 elastic constants in VASP, 6 runs (100 atoms): 618 to 1,807 s each on 16 vCPUs (AMD EPYC, Intel Xeon).", "HSE06 levels in VASP, 4 runs (100 atoms): 122 to 213 s each on 16 vCPUs (AMD EPYC, Intel Xeon).", "r²SCAN optical spectrum in VASP, 4 runs (100 atoms): 385 to 719 s each on 16 vCPUs (AMD EPYC, Intel Xeon)."]}